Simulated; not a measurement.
{"formula": "C22H18N4O4", "space_group": "P-1", "property": "spin–orbit splittings at the band edges", "method": {"name": "r²SCAN with spin–orbit coupling", "program": "dft", "known_error": "In our tests on 11 semiconductors with no atom heavier than tellurium, r²SCAN's split-off energies were typically 5% under the measured ones (in Carrier and Wei, arXiv:cond-mat/0403409), while its gaps are usually too narrow, and its spin splittings have had only one test against measurement (Sakano et al., arXiv:1205.3005)."}, "notes": ["The bands, and so the gap, were made self-consistent with spin–orbit coupling, with no atom moved.", "The crystal has an inversion, which with time reversal keeps every level twofold, so no band's spins are split.", "Coordinates of k are in the reciprocal axes of the conventional cell."], "caution": "The crystal's structure or ground state is in some doubt; see the notes after the results.", "values": {"r²SCAN_gap_without_the_coupling_eV": 1.38, "r²SCAN_gap_with_the_coupling_eV": 1.38, "valence_top_at": "near k = (−0.17, 0.25, 0.17)", "conduction_bottom_at": "zone-boundary point k = (0, 0.5, 0)", "valence_spin_splitting_meV": 0, "valence_spin_splitting_coefficient_α_eV_Å": 0, "conduction_spin_splitting_meV": 0, "conduction_spin_splitting_coefficient_α_eV_Å": 0}, "structure": {"cell": {"a": 6.863, "b": 7.691, "c": 8.407, "alpha": 74.02, "beta": 86.19, "gamma": 88.19}, "sites": [["C", "2i", 0.0373, 0.0617, 0.3762], ["C", "2i", 0.0733, 0.1003, 0.5338], ["C", "2i", 0.2024, 0.549, 0.2561], ["C", "2i", 0.2526, 0.7298, 0.2248], ["C", "2i", 0.2706, 0.555, 0.9749], ["C", "2i", 0.2739, 0.4625, 0.8489], ["C", "2i", 0.3136, 0.8236, 0.0666], ["C", "2i", 0.3282, 0.7389, 0.9371], ["C", "2i", 0.3422, 0.5596, 0.6898], ["C", "2i", 0.3973, 0.8291, 0.775], ["C", "2i", 0.404, 0.7385, 0.6547], ["H", "2i", 0.1563, 0.4632, 0.3778], ["H", "2i", 0.145, 0.2256, 0.9887], ["H", "2i", 0.168, 0.3309, 0.1705], ["H", "2i", 0.1934, 0.2426, 0.7806], ["H", "2i", 0.2402, 0.7932, 0.3248], ["H", "2i", 0.3483, 0.9657, 0.0384], ["H", "2i", 0.3474, 0.4906, 0.5931], ["H", "2i", 0.44, 0.9692, 0.7475], ["H", "2i", 0.4616, 0.805, 0.5302], ["O", "2i", 0.0836, 0.134, 0.2262], ["O", "2i", 0.1604, 0.2206, 0.5732], ["N", "2i", 0.2104, 0.4692, 0.1346], ["N", "2i", 0.2201, 0.2871, 0.8813]], "relaxed_in": "r²SCAN+rVV10", "starting_structure": "a measured one from the Crystallography Open Database"}, "ground_state": {"method": "r²SCAN+rVV10", "program": "dft", "energy_above_hull_meV_per_atom": 213, "magnetic_order": "none"}, "notes_on_the_results": {"notes": ["Without the coupling, neither edge is a threefold level that lies clear of the other bands, so no split-off energy is given.", "The remaining notes are on the crystal's structure and ground state.", "Its volume ends 6% smaller than in the measured structure from which it began. The calculation leaves out thermal and zero-point expansion.", "In our tests on crystals of molecules, so narrow a gap in r²SCAN+rVV10 was typically 25 to 40% narrower than HSE06's, which may itself be too narrow."]}, "run_times": {"this_property": ["r²SCAN single point, 2 runs (48 atoms): 6 s (24 k-points) and 14 s (96 k-points) on 16 vCPUs.", "r²SCAN single point with band energies, 2 runs (48 atoms, 24 k-points): 12 s (bands at 44 k-points) and 15 s (bands at 105 k-points) on 16 vCPUs (AMD EPYC).", "r²SCAN+SOC single point with band energies (48 atoms, 24 k-points, with a search for the band edges over many further k-points): 12 s on 16 vCPUs (AMD EPYC).", "Together these used 16 vCPU-minutes."]}}